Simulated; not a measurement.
{"material": "amorphous SiO₂/largely crystalline HfO₂ with an oxide layer of 75% Pm and 25% Mg", "family": "dipole layers between amorphous silica and largely crystalline hafnia", "design": {"dopant": "Pm", "codopant": "Mg", "share": 25}, "added_cations_1e14_per_cm2": {"Mg": 1.81, "Pm": 5.44}, "method": "Learned potentials made this structure. NEP89 quenched the two films, and PET-MAD relaxed them, and then, with every mass set to 25 u, melted the middle of the stack at 5000 K, held it at 3200 K for 4.5 ps, cooled it to 1400 K in 9 ps and then to 100 K, and relaxed it. r²SCAN in our DFT code at 500 eV (PAW, Γ point, dipole correction) then relaxed it for up to 12 steps, towards 0.12 eV/Å. Atoms tagged 0 stayed where the potentials put them, and those tagged 2 moved as one body. The undoped stacks' and crystalline oxides' values were calculated beforehand in our DFT code, with the same PAW files. A threshold shift is the vacuum step of a blank, which is the same stack with a layer of HfO₂, less this stack's. The learned potential is poor for open 4f shells, so it melted La in place of Pm, and only the DFT relaxation tells the two apart. There Pm is trivalent, with its 4f electrons held in the core, so their levels are left out of the gap.", "check_against_measurements": "This method missed its check: for six elements, differences between mean shifts were 0.32 V off, where 0.25 was allowed and predicting no change gives 0.44. That supports a large change's direction, and not its size. The other quantities are unchecked. No measured shift was compared for Pm.", "limits": "There is no silicon channel, gate metal or fixed charge, and the layer was put at the interface by hand. The potentials have no explicit long-range electrostatics. PET-MAD's energies favour large dipoles more than r²SCAN's do, so it probably exaggerates differences between layers. The slab's free faces can set its gap. The melt's height is fixed by an assumed volume for each oxide, which the added thickness mostly repeats.", "note": "This is one small glass. Its step scatters from glass to glass by 0.6 to 1.2 V, depending on the layer, so only the mean of many is a prediction. A state's shares are as our DFT code divides it among the atoms, and another division would give other shares.", "caution": "Some of these results are doubtful; see the notes after them.", "zero_of_the_shifts": "The blank only adds HfO₂ to HfO₂, which should shift nothing, yet its vacuum step lies 0.26 ± 0.05 V from that of the stack with no layer, for an unknown cause. So the zero of these shifts is unsure by about that much, and those from the blank were mostly more negative than the measured ones.", "threshold_shift_of_all_cells_V": {"mean": -0.619, "standard_error": 0.078, "cells": 128, "mean_from_the_stack_with_no_layer": -0.355}, "r2SCAN": {"vacuum_step_hafnia_less_silica_eV": -1.193, "slab_gap_eV": 4.398, "highest_filled_state_shares": {"Si": 0.0, "O": 0.94, "Hf": 0.03, "Pm": 0.02, "Mg": 0.01}, "lowest_empty_state_shares": {"Si": 0.0, "O": 0.4, "Hf": 0.6, "Pm": 0.0, "Mg": 0.0}, "threshold_shift_V": -0.225, "largest_force_left_eV_per_angstrom": 0.078, "dopants": {"Mg": {"effective_coordination_number": 4.66, "oxygen_bond_angstrom": 1.996, "share_of_its_oxygens_on_Si": 0.4, "share_of_its_oxygens_on_Hf": 0.9}, "Pm": {"effective_coordination_number": 5.4, "oxygen_bond_angstrom": 2.358, "share_of_its_oxygens_on_Si": 0.48, "share_of_its_oxygens_on_Hf": 0.52}}, "Si_O_Si_bridges": 42, "oxygens_on_one_Si": 13, "O_O_bonds": 0}, "structure_from_the_learned_potentials": {"cell_angstrom": [10.5, 10.5, 29.0], "elements": "Si O O Si Si Si Si O O Si Si O Si O O O O O O Si O O Si O O O O Si O Si O Si O O O O O O Si O O O Si O Si O Si Si O Si O Si Si O O Si O O O O O O O Si O Si O O O O O O O O O Hf Hf Hf O O O Hf O Hf O Hf O Hf Hf Hf O O O Hf O O Hf Hf O O Hf Hf O O O Hf O O Hf O O Hf O O O O O Hf Hf O O Hf O O Hf O O Hf Hf O O O O O O O O O O O Hf O O O Pm O Mg Pm O Pm Pm O O O Pm O O O O O Pm O Mg", "tags": "0001100000110101011101100110010111110111010011111000110111100100101010101212122222122221221121121121212111221112112121221122122221112112112111221111111111111111111", "positions_angstrom": [[0.76, 0.581, 5.904], [4.452, 4.374, 8.07], [8.65, 3.185, 6.794], [9.451, 9.982, 12.826], [9.215, 4.423, 10.61], [4.683, 7.5, 6.604], [5.706, 1.906, 5.997], [0.191, 9.733, 6.611], [2.17, 0.05, 5.252], [8.631, 1.666, 6.204], [6.877, 6.445, 10.667], [2.367, 4.535, 13.21], [9.533, 9.768, 7.754], [3.388, 5.529, 16.129], [4.379, 6.017, 5.991], [10.438, 4.546, 11.743], [1.183, 1.844, 6.83], [4.152, 8.079, 10.507], [8.338, 5.768, 11.114], [5.079, 0.927, 12.673], [5.341, 3.475, 5.732], [5.638, 9.985, 9.307], [7.928, 2.285, 12.347], [3.704, 10.429, 7.507], [3.813, 7.754, 7.96], [7.619, 8.539, 19.832], [10.46, 9.409, 11.653], [9.352, 4.511, 7.397], [2.787, 3.875, 6.094], [3.289, 7.143, 16.341], [4.206, 8.718, 5.614], [0.236, 6.588, 16.41], [10.272, 9.973, 9.172], [1.448, 2.51, 11.521], [8.331, 3.11, 10.98], [5.317, 9.997, 11.933], [7.197, 1.58, 5.454], [6.637, 8.018, 11.157], [3.258, 4.348, 9.219], [5.686, 5.453, 10.935], [8.646, 0.603, 7.447], [3.498, 3.592, 10.632], [1.56, 3.396, 7.041], [2.054, 3.38, 8.586], [3.083, 7.516, 9.4], [0.615, 3.087, 14.042], [1.083, 3.663, 12.568], [2.81, 1.807, 10.845], [1.709, 8.328, 9.762], [7.62, 7.162, 7.752], [9.89, 1.242, 5.211], [4.726, 0.668, 8.537], [5.454, 9.032, 10.61], [10.337, 10.433, 14.109], [8.622, 8.436, 7.75], [0.887, 9.67, 10.312], [7.02, 6.665, 9.107], [3.961, 1.439, 9.69], [10.375, 1.264, 16.565], [9.582, 4.357, 8.993], [0.354, 4.46, 6.762], [1.958, 0.352, 10.558], [4.675, 0.869, 5.277], [4.265, 4.461, 6.446], [8.161, 3.252, 13.61], [3.661, 10.243, 5.882], [2.817, 5.906, 9.533], [8.454, 5.859, 7.168], [9.795, 7.271, 15.328], [5.608, 1.663, 7.614], [6.257, 2.022, 12.312], [6.298, 7.531, 6.866], [4.487, 5.007, 19.856], [6.587, 1.502, 23.786], [1.641, 7.534, 16.615], [5.149, 1.501, 22.261], [6.295, 1.454, 18.438], [10.405, 4.996, 22.256], [6.262, 10.25, 21.974], [9.032, 4.995, 23.725], [3.736, 6.756, 21.781], [10.399, 1.5, 22.258], [7.292, 3.222, 18.091], [5.147, 8.502, 22.266], [3.734, 10.254, 21.778], [7.735, 10.249, 23.359], [8.994, 3.241, 21.773], [3.631, 6.892, 19.709], [7.737, 6.748, 23.359], [7.738, 3.246, 23.357], [8.653, 0.845, 12.3], [4.966, 8.529, 19.994], [3.776, 8.506, 23.738], [4.598, 1.778, 15.851], [7.48, 10.311, 18.033], [8.987, 6.751, 21.774], [3.501, 10.294, 19.582], [8.822, 10.176, 19.649], [1.335, 8.501, 23.786], [2.49, 2.069, 15.786], [2.485, 6.751, 23.363], [8.624, 3.396, 19.709], [6.27, 3.249, 21.965], [9.93, 3.291, 18.174], [9.918, 9.53, 18.022], [0.897, 1.646, 18.353], [1.021, 3.248, 21.966], [6.593, 4.997, 23.786], [2.337, 4.022, 15.246], [2.44, 1.488, 19.876], [2.452, 8.602, 20.05], [2.486, 3.248, 23.36], [4.636, 2.745, 17.786], [7.118, 6.87, 18.11], [1.014, 6.75, 21.973], [4.843, 10.401, 17.986], [1.012, 10.252, 21.972], [8.596, 6.698, 19.634], [2.482, 10.252, 23.362], [9.028, 8.501, 23.729], [10.057, 5.037, 20.16], [6.209, 8.672, 18.184], [3.778, 1.501, 23.735], [3.743, 3.247, 21.777], [3.619, 3.106, 19.563], [6.262, 6.752, 21.975], [1.341, 4.998, 23.786], [10.399, 8.501, 22.258], [5.154, 4.998, 22.262], [8.33, 8.976, 13.458], [7.509, 5.053, 19.874], [6.537, 1.613, 16.263], [8.984, 10.251, 21.772], [10.171, 8.39, 20.185], [4.972, 1.528, 20.091], [6.588, 8.5, 23.789], [10.258, 1.302, 19.977], [6.682, 8.664, 16.127], [1.335, 1.504, 23.787], [7.715, 1.486, 19.908], [1.009, 8.388, 18.667], [1.914, 6.4, 18.961], [3.781, 5.0, 23.731], [9.028, 1.495, 23.732], [6.019, 5.056, 17.4], [4.452, 3.474, 14.892], [0.696, 4.877, 18.561], [4.82, 4.38, 12.637], [4.253, 7.392, 17.692], [5.8, 8.423, 14.071], [8.647, 2.876, 16.105], [1.934, 10.219, 18.179], [0.698, 5.056, 16.122], [2.017, 3.426, 18.38], [8.408, 5.786, 13.91], [7.758, 4.96, 15.891], [4.975, 0.531, 14.233], [3.697, 1.634, 12.261], [6.251, 6.164, 13.587], [3.811, 7.958, 15.095], [8.903, 9.528, 15.95], [10.068, 6.683, 17.921], [0.896, 1.283, 14.917]]}, "structure_after_r2SCAN": {"cell_angstrom": [10.5, 10.5, 29.0], "elements": "Si O O Si Si Si Si O O Si Si O Si O O O O O O Si O O Si O O O O Si O Si O Si O O O O O O Si O O O Si O Si O Si Si O Si O Si Si O O Si O O O O O O O Si O Si O O O O O O O O O Hf Hf Hf O O O Hf O Hf O Hf O Hf Hf Hf O O O Hf O O Hf Hf O O Hf Hf O O O Hf O O Hf O O Hf O O O O O Hf Hf O O Hf O O Hf O O Hf Hf O O O O O O O O O O O Hf O O O Pm O Mg Pm O Pm Pm O O O Pm O O O O O Pm O Mg", "tags": "0001100000110101011101100110010111110111010011111000110111100100101010101212122222122221221121121121212111221112112121221122122221112112112111221111111111111111111", "positions_angstrom": [[0.76, 0.581, 5.904], [4.452, 4.374, 8.07], [8.65, 3.185, 6.794], [9.391, 9.887, 12.573], [9.196, 4.346, 10.585], [4.683, 7.5, 6.604], [5.706, 1.906, 5.997], [0.191, 9.733, 6.611], [2.17, 0.05, 5.252], [8.631, 1.666, 6.204], [6.81, 6.334, 10.652], [2.402, 4.433, 13.134], [9.533, 9.768, 7.754], [3.664, 5.39, 15.731], [4.379, 6.017, 5.991], [10.378, 4.46, 11.787], [1.183, 1.844, 6.83], [4.095, 8.08, 10.472], [8.281, 5.653, 11.104], [5.083, 0.872, 12.551], [5.341, 3.475, 5.732], [5.645, 9.932, 9.207], [7.895, 2.18, 12.144], [3.704, 10.429, 7.507], [3.813, 7.754, 7.96], [7.939, 8.445, 19.408], [10.454, 9.263, 11.506], [9.352, 4.511, 7.397], [2.787, 3.875, 6.094], [3.555, 7.002, 15.874], [4.206, 8.718, 5.614], [0.474, 6.532, 15.968], [10.289, 10.032, 9.134], [1.422, 2.48, 11.418], [8.31, 3.007, 10.797], [5.367, 9.975, 11.779], [7.197, 1.58, 5.454], [6.555, 7.928, 11.118], [3.274, 4.326, 9.231], [5.602, 5.347, 10.797], [8.646, 0.603, 7.447], [3.519, 3.555, 10.636], [1.56, 3.396, 7.041], [2.054, 3.38, 8.586], [3.057, 7.476, 9.365], [0.73, 2.883, 13.989], [1.107, 3.582, 12.541], [2.797, 1.758, 10.823], [1.674, 8.283, 9.644], [7.62, 7.162, 7.752], [9.89, 1.242, 5.211], [4.726, 0.668, 8.537], [5.434, 8.978, 10.499], [10.259, 10.419, 13.832], [8.622, 8.436, 7.75], [0.906, 9.624, 10.225], [7.051, 6.656, 9.113], [3.968, 1.41, 9.695], [10.452, 1.02, 16.233], [9.582, 4.357, 8.993], [0.354, 4.46, 6.762], [1.97, 0.288, 10.53], [4.675, 0.869, 5.277], [4.265, 4.461, 6.446], [8.286, 3.117, 13.384], [3.661, 10.243, 5.882], [2.794, 5.876, 9.523], [8.454, 5.859, 7.168], [9.969, 7.197, 14.929], [5.608, 1.663, 7.614], [6.215, 2.017, 12.194], [6.298, 7.531, 6.866], [4.86, 4.949, 19.38], [6.934, 1.41, 23.289], [1.903, 7.441, 16.147], [5.496, 1.409, 21.764], [6.658, 1.361, 18.052], [10.752, 4.905, 21.759], [6.609, 10.158, 21.477], [9.379, 4.904, 23.228], [4.083, 6.665, 21.284], [10.746, 1.409, 21.76], [7.744, 3.007, 17.647], [5.494, 8.411, 21.769], [4.081, 10.162, 21.281], [8.082, 10.158, 22.861], [9.341, 3.149, 21.276], [3.948, 6.825, 19.216], [8.084, 6.657, 22.862], [8.085, 3.154, 22.859], [8.528, 0.694, 12.023], [5.269, 8.497, 19.478], [4.123, 8.414, 23.241], [4.818, 1.465, 15.689], [7.751, 10.191, 17.598], [9.335, 6.659, 21.277], [3.768, 10.229, 19.105], [9.162, 10.056, 19.162], [1.682, 8.41, 23.288], [2.598, 1.733, 15.763], [2.832, 6.659, 22.866], [9.092, 3.226, 19.198], [6.618, 3.158, 21.468], [10.353, 3.207, 17.625], [10.164, 9.273, 17.527], [1.254, 1.589, 17.752], [1.368, 3.157, 21.468], [6.94, 4.905, 23.289], [2.541, 3.774, 15.22], [2.745, 1.474, 19.298], [2.772, 8.51, 19.584], [2.834, 3.157, 22.863], [5.077, 2.766, 17.427], [7.452, 6.829, 17.654], [1.361, 6.659, 21.475], [5.042, 10.459, 17.425], [1.359, 10.16, 21.475], [8.934, 6.631, 19.151], [2.83, 10.16, 22.865], [9.375, 8.409, 23.232], [10.425, 4.908, 19.673], [6.492, 8.554, 17.72], [4.125, 1.41, 23.238], [4.09, 3.156, 21.28], [3.949, 3.071, 19.072], [6.61, 6.66, 21.478], [1.688, 4.906, 23.289], [10.746, 8.41, 21.761], [5.501, 4.906, 21.765], [8.345, 8.829, 13.215], [7.894, 4.908, 19.258], [6.808, 1.501, 15.84], [9.331, 10.16, 21.275], [10.505, 8.305, 19.715], [5.267, 1.43, 19.626], [6.935, 8.408, 23.292], [10.582, 1.258, 19.442], [6.876, 8.584, 15.704], [1.682, 1.412, 23.29], [8.051, 1.354, 19.509], [1.324, 8.274, 18.186], [2.246, 6.301, 18.494], [4.128, 4.908, 23.234], [9.375, 1.404, 23.234], [6.513, 4.865, 17.215], [4.462, 3.131, 14.616], [1.022, 4.822, 18.038], [4.76, 4.378, 12.594], [4.519, 7.342, 17.211], [5.98, 8.344, 13.691], [8.892, 2.689, 15.637], [2.188, 10.102, 17.735], [0.934, 5.01, 15.748], [2.438, 3.452, 17.714], [8.519, 5.692, 13.681], [8.078, 4.798, 15.611], [5.085, 0.307, 14.056], [3.646, 1.52, 12.243], [6.382, 6.076, 13.325], [4.012, 7.795, 14.592], [9.048, 9.397, 15.582], [10.364, 6.589, 17.504], [1.078, 1.025, 14.641]]}, "notes_on_the_results": {"known_limit": "Where our DFT code holds a lanthanide's 4f shell in the core, it uses pslibrary's PAW files with an added f projector. That projector was set by agreement with VASP, so a repeat in VASP isn't wholly independent. "}, "run_times": ["melt and quench of 2 cells with the learned potential PET-MAD, 64 runs (163 atoms): 2,687 to 6,973 s each on 4 vCPUs (AMD EPYC, Intel Xeon).", "r²SCAN relaxation in our DFT code, 128 runs (163 atoms): 160 to 1,145 s each on 16 vCPUs (AMD EPYC, Intel Xeon).", "HSE06 single point in our DFT code, 4 runs (163 atoms): 549 to 961 s each on 16 vCPUs (AMD EPYC, Intel Xeon)."]}